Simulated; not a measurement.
{"formula": "Ba7Bi3O2", "space_group": "I4/mmm", "property": "electric field gradients and quadrupole couplings", "method": {"name": "r²SCAN+rVV10", "program": "dft", "known_error": "In our tests on 74 crystals, 83 quadrupole couplings of various elements lay typically 10% from the measured ones, and within 25% four times in five, though small ones can be far off."}, "notes": ["Spin–orbit coupling is left out, which can move the gradients at and beside Bi. In our tests it moved some heavy elements' by next to nothing, and Bi's in Bi₂Se₃ by over half."], "caution": "Some of these results are doubtful; see the notes after them.", "values": {"sites": null}, "structure": {"cell": {"a": 5.355, "c": 29.121}, "sites": [["Ba", "2a", 0, 0, 0], ["Ba", "4e", 0, 0, 0.1997], ["Ba", "8g", 0, 0.5, 0.095], ["Bi", "2b", 0, 0, 0.5], ["Bi", "4e", 0, 0, 0.3209], ["O", "4e", 0, 0, 0.0936]], "relaxed_in": "r²SCAN+rVV10", "starting_structure": "a calculated one from the Alexandria database"}, "ground_state": {"method": "r²SCAN+rVV10", "program": "dft", "energy_above_hull_meV_per_atom": 17, "magnetic_order": "none"}, "notes_on_the_results": {"notes": ["The gradients are for atoms at rest. Vzz is the tensor's principal value of largest size, in 10²¹ V/m², and η its asymmetry. C_Q is the size of eQVzz/h, for ²⁰⁹Bi, which has spin 9/2 and Q = −422 mb (arXiv:2503.19488). A site's number counts its element's sites in the structure's order. None is given as a value, since a gradient at Bi didn't settle.", "The gradient at Bi1 didn't settle, since its Vzz of about −2.71 changes by 0.80 on a coarser mesh of k-points.", "At Bi2, Vzz = −12.2 along c (towards a neighbouring Ba) and η = 0, so ²⁰⁹Bi has C_Q = 125 MHz and its highest NQR line at 20.8 MHz.", "By Löwdin's projections, Bi2's p orbital along the axis of Vzz holds 1.32 electrons, and the two across it 1.30 each on average. These counts move charge from anions to cations, so they compare only between sites with like neighbours, and to about 0.03 electron. In our tests an imbalance of under 0.2 electron followed the gradient poorly.", "Vzz at other sites: Ba1 −13.9, Ba2 −2.36, Ba3 −17.0, O +2.43.", "At another element's site that isn't called unsure, a coarser mesh of k-points may change the gradient by up to a quarter, or by 0.04 × 10²¹ V/m² where it is small."]}, "run_times": {"this_property": ["r²SCAN+rVV10 single point with electric field gradients, 2 runs (12 atoms, 800 eV cutoff): 29 s (243 k-points) and 48 s (576 k-points) on 16 vCPUs (AMD EPYC).", "r²SCAN+rVV10 single point (12 atoms, 243 k-points): 12 s on 16 vCPUs (AMD EPYC).", "Together these used 24 vCPU-minutes."]}}